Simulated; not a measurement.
{"fragment": "PtO(cod)", "formula": "PtC8H12O", "abbreviations": {"cod": "1,5-cyclooctadiene, C8H12"}, "face": "Pt(111)", "about": "Part of a network of reactions for the thermal atomic layer deposition of Pt on itself. The slab was cut from the crystal at rev-vdW-DF2's lattice (a = 3.954 Å), and is 6.8 Å thick, with its lowest 50% of atoms held. In rev-vdW-DF2's tests of this slab with Cl, CO and an adatom, a finer k-mesh than the energies' moved an energy of adsorption by up to 0.02 eV (1.5%), a wider cell (where the site was the same) by 0.03 eV (1.7%), and more held layers by 0.04 eV (2.7%), where the percentages are of those energies' mean size.", "method": "Plane-wave PAW DFT. rev-vdW-DF2 made the structures and vibrations, from starts that learned potentials proposed, and r²SCAN+rVV10, optB88-vdW and RPBE are single points on those structures. optB88-vdW is close kin to rev-vdW-DF2, so their agreement shows little, and RPBE has no dispersion, so it binds large fragments too weakly. A star marks what is adsorbed. Each fragment is alone in its cell on a clean face, where a film that grows is crowded and rough. Energies are electronic, with no zero-point energy unless they say so. The slab is Pt100, with its lowest 50 atoms held, in a cell of 1.69 nm² by 25 Å, with a dipole correction. Its k-mesh is 2×2 shifted for structures and 2×2 shifted for energies, which are extrapolated from a Gaussian smearing of 0.2 eV. Each energy had a search for lower electronic states. rev-vdW-DF2's also tested for a magnet, and the other methods have spin only where it found one. Free molecules and solids were relaxed in rev-vdW-DF2 too, in cells and meshes of their own, and each method has one cutoff for them and the slab. Atoms count as bonded within 1.22 times the sum of their covalent radii plus 0.1 Å, and hollows of different stacking aren't told apart. Wavenumbers are with the slab held still, so by the reduced mass the stretch of a bond to one of its atoms is too low, by up to about half where that atom is much the lighter.", "search": "The learned potential PET-MAD relaxed 112 starts, which were made by docking it at random sites. It then tried 96 changes to the lowest. Another learned potential relaxed 144 more starts. DFT relaxed 4 of the proposed structures.", "known_errors": ["Against 9 binding energies of H, O and small molecules on Ru, Rh and Ir, derived from measurements, the mean absolute error was 0.33 eV (29% of the mean size) in rev-vdW-DF2, 0.49 (43%) in r²SCAN+rVV10, 0.33 (29%) in optB88-vdW and 0.29 (25%) in RPBE. In rev-vdW-DF2, all of them were too strong. RPBE's error is mostly that of NH₃ and two alkanes, which it binds too weakly or not at all. In rev-vdW-DF2, 7 differences between them of over 0.2 eV (0.61 on average) were 25% off, and 100% had the right sign. So rev-vdW-DF2 missed our pass mark (0.2 eV and 25%, with differences under 50% off and 85% right in sign). Trends between faces are barely tested. No measured case had a halogen, a precursor or a large ligand, or was on Mo or a compound.", "In all 26 whole reactions that were checked against tabulated enthalpies (of metal halides, carbonyls and RuO₄), all four methods put the way from the gaseous precursor to the film too far uphill, by a mean 1.6 to 1.9 eV a molecule (47% to 57% of the mean size). Their spread doesn't show this error, and how it's shared among the steps is unknown.", "A random 75 early fragments were searched again, about three times as hard and from another seed. In rev-vdW-DF2 that found a state over 0.1 eV lower (3% of a mean formation energy) in 6 of them, by at most 0.8 eV. The larger ones among them had had about 50 to 65 starts on PET-MAD, where later ones have 112."], "first_starts_that_became_something_else_on_PET-MAD": {"Pt(cod)* + O*": 6, "PtO(cyclo[CCH2CH2CHCHCH2CH2CH])* + H*": 5, "PtO([CH]1[CH2][CH2][CH]2[CH][CH2][CH2][CH]12)*": 3, "Pt(cyclo[CH(OH)CH2CHCHCH2CH2CHCH])*": 2, "others": 2}, "formation_energy_eV": {"reaction": "Pt(solid) + 8 CH4(g) + H2O(g) → PtO(cod)* + 11 H2(g)", "rev-vdW-DF2": 7.61, "r²SCAN+rVV10": 8.26, "optB88-vdW": 7.47, "RPBE": 10.26, "range": "2.79 eV, 33% of their mean size (0.79 eV without RPBE)", "signs": "agree"}, "in_rev-vdW-DF2": {"bonded": "Pt to 2 Pt; O to 2 Pt", "bonds_to_the_slab_Å": {"Pt1–Pt(s)": [2.6, 2.96], "O22–Pt(s)": [2.08, 2.09]}, "own_bonds_Å": {"Pt1–C2": 2.18, "Pt1–C4": 2.15, "C2–C4": 1.41, "C4–C6": 1.51, "C6–C9": 1.54, "Pt1–C12": 2.21, "C9–C12": 1.52, "Pt1–C14": 2.19, "C12–C14": 1.41, "C14–C16": 1.51, "C2–C19": 1.52, "C16–C19": 1.54, "Pt1–O22": 2.03}, "bader_charge_e": 0.01, "bader_charges_e": {"Pt1": 0.47, "C2": -0.08, "C4": -0.06, "C6": 0.06, "C9": 0.06, "C12": -0.06, "C14": -0.05, "C16": 0.05, "C19": 0.05, "O22": -0.77}, "work_function_eV": {"clean": 5.94, "with_it": 4.62}, "d_band_centre_of_the_bonded_atoms_when_clean_eV": -2.17, "largest_move_of_a_slab_atom_Å": 0.12, "wavenumbers_cm-1": "26 42 51 64 87 112 168 174 228 252 303 308 329 364 421 435 451 465 495 553 669 685 766 791 814 837 854 869 887 963 971 986 991 993 1056 1070 1146 1163 1173 1209 1216 1229 1285 1292 1324 1329 1358 1367 1413 1421 1438 1465 1467 1475 2914 2915 2953 2956 2963 2968 2971 2995 2995 3006 3032 3051", "poses_and_their_eV_above_it_on_the_structures_mesh": [["Pt to 2 Pt; O to 2 Pt", 0.0], ["Pt to 2 Pt; O to 2 Pt", 0.02], ["Pt to 3 Pt; C to 1 Pt; O to 2 Pt", 0.3]], "structure_Å": "Pt1 0.00 0.00 2.35; C2 2.01 0.03 3.20; H3 2.71 0.06 2.36; C4 1.40 -1.22 3.44; H5 1.69 -2.03 2.76; C6 0.74 -1.67 4.72; H7 0.09 -2.53 4.47; H8 1.51 -2.06 5.41; C9 -0.10 -0.57 5.39; H10 0.53 0.06 6.03; H11 -0.84 -1.04 6.06; C12 -0.83 0.29 4.38; H13 -1.90 0.10 4.26; C14 -0.35 1.52 3.88; H15 -1.08 2.19 3.43; C16 0.99 2.15 4.20; H17 1.18 2.90 3.42; H18 0.93 2.70 5.15; C19 2.16 1.14 4.22; H20 3.09 1.69 3.99; H21 2.29 0.71 5.23; O22 -1.80 0.45 1.52; Pt(s) 0.55 -0.96 0.00; Pt(s) -0.89 1.59 0.03; Pt(s) -2.29 -0.95 0.07"}, "run_times": ["a search for a fragment's poses with the learned potential PET-MAD (122 atoms): 1,451 s on 16 vCPUs (Intel Xeon).", "relaxations with a learned potential, and not DFT (122 atoms): 33 s on one shared H100.", "rev-vdW-DF2 relaxation of a slab, 5 runs (100 to 122 atoms): 124 to 1,526 s each on 16 vCPUs (Intel Xeon).", "rev-vdW-DF2 single point on a slab, with a search for lower electronic states, 3 runs (100 to 122 atoms): 39 to 723 s each on 16 vCPUs (AMD EPYC).", "r²SCAN+rVV10 single point on a slab, with a search for lower electronic states, 2 runs (100 to 122 atoms): 258 to 320 s each on 16 vCPUs (AMD EPYC).", "optB88-vdW single point on a slab, with a search for lower electronic states, 2 runs (100 to 122 atoms): 83 to 114 s each on 16 vCPUs (AMD EPYC).", "RPBE single point on a slab, with a search for lower electronic states, 2 runs (100 to 122 atoms): 93 to 174 s each on 16 vCPUs (AMD EPYC, Intel Xeon).", "rev-vdW-DF2 force constants of an adsorbate by finite differences in the DFT code, 4 runs (122 atoms): 1,679 to 2,582 s each on 16 vCPUs (AMD EPYC, Intel Xeon)."]}